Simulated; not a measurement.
{"formula": "Bi2Si3O9", "space_group": "P6_3/m", "property": "point defect", "of": {"defect": "O vacancy", "site": ["O", "6h", 0.0565, 0.8102, 0.25]}, "method": {"name": "DD-RSH-CAM supercell at one k-point, with the atoms held where r²SCAN left them after a search in PBEsol, and corrected for its size", "program": "VASP 6.6.1, with our DFT code for the band gap and the permittivities, and pydefect 0.10.1 for the correction", "known_error": "Seven anion vacancies' levels were 0.2 eV from measured ones on average."}, "notes": ["VASP then ran DD-RSH-CAM on seven of the defect's structures and on the perfect cell, with the atoms held. Those are the states that were stable in r²SCAN or might become so, and the hybrid hasn't tested any other charge. The valence-band top is the perfect cell's highest level, moved by r²SCAN's step from its k-point to the true top, and the gap of 6.6 eV is DD-RSH-CAM's by our DFT code. These values leave out spin–orbit coupling, which narrows the ground state's gap by 0.31 eV. DD-RSH-CAM's share of exact exchange falls from 100% at short range to 30% at long range, which is the inverse of the crystal's electronic permittivity, and is half way between at 0.4 Å.", "A charge more negative than −2 would be unusual for this defect, and isn't counted.", "Only the nearest neighbours are listed, so longer bonds may be left out.", "The remaining notes are on the crystal's structure and ground state.", "With spin–orbit coupling a gap in r²SCAN is usually too narrow, so it needn't be nearer the real one than the gap without."], "caution": "Some of these results are doubtful; see the notes after them.", "structure": {"cell": {"a": 6.844, "c": 9.51}, "sites": [["Bi", "4f", "1/3", "2/3", 0.0252], ["Si", "6h", 0.2793, 0.0653, 0.25], ["O", "6h", 0.0565, 0.8102, 0.25], ["O", "12i", 0.0787, 0.6632, 0.6086]], "relaxed_in": "r²SCAN", "starting_structure": "a calculated one from the Materials Project"}, "values": {"host_band_gap_eV": 6.63, "stable_charges": [2, 0, -1], "further_charges_may_be_stable": true, "transition_levels": [{"charges": "+2/0", "above_valence_band_eV": 3.49, "below_conduction_band_eV": 3.14}, {"charges": "0/-1", "above_valence_band_eV": 5.98, "below_conduction_band_eV": 0.66}]}, "ground_state": {"method": "r²SCAN", "program": "our DFT code", "energy_above_hull_meV_per_atom": 3, "magnetic_order": "none"}, "notes_on_the_results": {"notes": ["Charges from +2 to −4 were calculated, in a supercell of 84 atoms whose images lie 9.5 Å apart. There, at one mean-value k-point, away from Γ, VASP relaxed 22 defect structures with PBEsol, and then, with r²SCAN, the best at each charge that the defect held. A relaxation stops, often at its first step in the second functional, once it is predicted to gain under 4 meV more in the first or 8 meV in the second, and that gain is counted. One that runs out of steps may have up to 50 meV left. The size correction (after Kumagai and Oba) uses a static permittivity of 7.3 to 11.1 by axis. Of two sites it is on the one that is lowest at a charge of +2, by 0.18 eV in PBEsol. Its other charges were started only there, and on another site its levels may differ.", "The study in r²SCAN has these doubts. At a charge of −3, but for the move of the conduction-band bottom to HSE06's, electrons are bound hardly more deeply than in the perfect crystal, if at all, and may lie on the host. So that charge isn't counted. A separate search, for the crystal's neutral vacancies, which our DFT code relaxed from a learned potential's guesses, found this defect lower, with a formation energy at the valence-band top of 2.47 eV at a charge of 0, though perhaps on another site. So a stable charge or a level may be missing or wrong here. Whether a charge more negative than −1 is stable isn't known, since that turns on an energy that this method can't give. The hybrid ran only on its structures, so a level beside a charge of −3 isn't settled here either.", "As the Fermi level rises through the gap, the defect's charge seems to go from +2 to 0, then −1, then −4. (+2/0) lies 3.49 eV above the valence-band top and 3.14 eV below the conduction-band bottom. It takes more than one electron at once (negative U), and there the charge +1 lies 0.15 eV higher. (0/−1) lies 5.98 eV above the valence-band top and 0.66 eV below the conduction-band bottom. (−1/−4) isn't settled, and came out 6.04 eV above the valence-band top and 0.60 eV below the conduction-band bottom. It takes more than one electron at once (negative U), and there the charge −2 lies 0.33 eV higher and −3 lies 0.10 eV higher.", "Counting from the valence-band top, the study from r²SCAN's energies, in HSE06's gap of 5.1 eV, has (+2/0) at 2.30 eV; (0/−1) at 4.65 eV; (−1/−3) at 4.95 eV; (−3/−4) at 5.09 eV. That puts (+2/0) 2.79 eV, (0/−1) 0.44 eV, (−1/−3) 0.14 eV and (−3/−4) 0.00 eV below HSE06's conduction-band bottom. Not all of that study's levels are settled.", "At a charge of +2, one Si atom nearby moves 1.1 Å away from the site, and then has 4 O at 1.60 to 1.71 Å. At a charge of 0, its 2 nearest Si (at first 1.64 Å away) move about 0.2 Å inwards. At a charge of −1, with one unpaired electron and 64% of the atoms' spin on two Bi, its 2 nearest Si (at first 1.64 Å away) move by 0.1 to 0.4 Å inwards. At a charge of −4, its 2 nearest Si (at first 1.64 Å away) move by 0.1 to 0.5 Å inwards.", "At a charge of −4, DD-RSH-CAM leaves a force of 1.1 eV/Å, net of any in the perfect cell, on an atom, so that state might gain up to some tenths of an eV by relaxing.", "At a charge of −4 the defect has more electrons than its kind usually holds. The extra electrons may be trapped on the host's atoms beside it, and no run shows whether they would be lower if trapped far away.", "In the study in r²SCAN, the last electron at a charge of −1 is bound hardly more deeply, if at all, than one that traps itself in the perfect crystal, which gains 0.46 eV with its self-interaction avoided. So it may belong or pass to the host, and that charge may not be stable. In our tests on nine oxides of Zn, Cd or main-group metals, DD-RSH-CAM's gap was always wider than the measured one, by 0.7 eV on average. So this gap may be too wide, and levels may lie nearer one edge or both than is given.", "The remaining notes are on the crystal's structure and ground state.", "Without spin–orbit coupling, a wide gap in r²SCAN of an oxide of Bi is typically within about 10% of the measured edge of absorption."]}, "run_times": {"this_property": ["Our DFT code, r²SCAN DFPT permittivity and Born charges with their ground state (28 atoms, 48 k-points, further k-points of its own for the field's response): 19 s on 16 vCPUs (AMD EPYC).", "Our DFT code, RPA@r²SCAN dielectric matrix at one q-point with its ground state (28 atoms, 4 k-points, 1,609 empty bands, 150 eV screening cutoff): 52 s on 16 vCPUs (AMD EPYC).", "Our DFT code, DD-RSH-CAM single point (28 atoms, 18 k-points): 55 s on 16 vCPUs (AMD EPYC).", "Our DFT code, r²SCAN single point (28 atoms, 48 k-points): 11 s on 4 vCPUs (AMD EPYC).", "Our DFT code, r²SCAN single point (28 atoms, 144 k-points): 8 s on 16 vCPUs (AMD EPYC).", "Our DFT code, HSE06 single point (28 atoms, 18 k-points): 41 s on 16 vCPUs (AMD EPYC).", "Our DFT code, r²SCAN single point with band energies (28 atoms, 75 k-points, bands at 4 k-points): 20 s on 4 vCPUs (AMD EPYC).", "Our DFT code, r²SCAN DFPT Γ-point phonons, permittivity and Born charges with their ground state (28 atoms, 48 k-points, further k-points of its own for the field's response): 85 s on 16 vCPUs (Intel Xeon).", "pydefect, finite-size charge corrections, 31 runs: 2 to 3 s each on 4 vCPUs, summing to 63 s.", "Its runs, timed or not, include those on the perfect crystal, and the semilocal search for the defect's structures."]}}